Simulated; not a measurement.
{"formula": "PdCr2S4", "space_group": "Fd-3m", "property": "band gap", "method": {"name": "HSE06, without phonons or spin–orbit coupling", "program": "dft", "known_error": "In our tests HSE06 left no gap in two magnets that are measured to have one of about 1 eV or more."}, "notes": ["The calculation keeps the crystal's symmetry, so it could miss a gap that needs orbitals or charges to order, or atoms to pair.", "Spin–orbit coupling, which is left out, can open a gap in a partly filled 4d or 5d shell.", "The remaining notes are on the crystal's structure and ground state.", "Without a U, r²SCAN can turn an insulating sulfide or selenide with moments into a metal, as r²SCAN did GaV₄S₈ in our tests, though most such metals had no gap in HSE06 either.", "r²SCAN can give a metal moments that are too large, or that the real one lacks, and can choose the wrong order."], "structure": {"origin_choice": 2, "cell": {"a": 9.968}, "sites": [["Pd", "8a", 0.125, 0.125, 0.125], ["Cr", "16d", 0.5, 0.5, 0.5], ["S", "32e", 0.261, 0.261, 0.261]], "relaxed_in": "r²SCAN", "starting_structure": "a calculated one from the Alexandria database"}, "values": {"band_gap_eV": 0.0}, "ground_state": {"method": "r²SCAN", "program": "dft", "energy_above_hull_meV_per_atom": 83, "band_gap_eV": 0.0, "magnetic_order": "ferrimagnetic"}, "notes_on_the_results": {"notes": ["Neither spin has a gap at the Fermi level in HSE06."]}, "run_times": {"this_property": ["HSE06 single point with band energies, 2 runs (14 atoms, 4×4×4 k-mesh, bands at 2 k-points, spin-polarised): 47 to 54 s each on 16 vCPUs (AMD EPYC).", "PBEsol+U single point, 7 runs (14 atoms, 2×2×2 k-mesh, spin-polarised): 6 to 10 s each on 4 vCPUs (AMD EPYC), summing to 56 s.", "PBEsol+U search for the lowest filling of the orbitals (14 atoms, 2×2×2 k-mesh, spin-polarised, light settings): 6 s on 4 vCPUs (AMD EPYC).", "Together these used 31 vCPU-minutes."]}}